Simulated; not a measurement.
{"formula": "In4Se3", "space_group": "Pnnm", "property": "relaxed structure and ground state", "method": {"name": "rev-vdW-DF2", "program": "VASP 6.6.1", "in_general": "The crystal is relaxed with density functional theory in VASP, a plane-wave PAW code, using rev-vdW-DF2, a nonlocal van der Waals functional, with spin. DFT starts from a learned potential's guess (PET-MAD or PET-OMat) where that lies near the starting structure, and from the starting structure too where the guess goes far. A few collinear magnetic orders are tried wherever a moment survives, and the relaxation keeps the starting symmetry unless such an order lowers it. All this is at 0 K, for perfectly ordered crystals, without zero-point energy, spin–orbit coupling or a Hubbard U. VASP gives the energies, forces and stresses, and our own optimiser moves the atoms and the cell, with the stress corrected for the finite cutoff."}, "values": {"volume_Å3_per_atom": 28.17, "density_g_per_cm3": 5.86, "formation_energy_eV_per_atom": -0.43, "band_gap_eV": 0.07, "least_direct_gap_eV": 0.07, "magnetic_order": "none"}, "structure": {"cell": {"a": 12.414, "b": 15.318, "c": 4.148}, "sites": [["In", "4g", 0.0221, 0.1839, 0], ["In", "4g", 0.1041, 0.4239, 0], ["In", "4g", 0.1449, 0.0308, 0], ["In", "4g", 0.1633, 0.7098, 0], ["Se", "4g", 0.3454, 0.4208, 0], ["Se", "4g", 0.3513, 0.0942, 0], ["Se", "4g", 0.3649, 0.7702, 0]], "relaxed_in": "rev-vdW-DF2", "starting_structure": "a calculated one from the Materials Project", "before_relaxation": {"space_group": "Pnnm", "cell": {"a": 12.485, "b": 15.579, "c": 4.115}, "sites": [["In", "4g", 0.0263, 0.188, 0], ["In", "4g", 0.1069, 0.4247, 0], ["In", "4g", 0.1439, 0.0361, 0], ["In", "4g", 0.1603, 0.7108, 0], ["Se", "4g", 0.343, 0.4293, 0], ["Se", "4g", 0.3472, 0.0988, 0], ["Se", "4g", 0.3599, 0.7705, 0]]}}, "notes_on_the_results": {"notes": ["Relaxed In₄Se₃: space group Pnnm, 28 atoms in the primitive cell, 28.17 Å³ per atom, 5.86 g/cm³", "Neighbours: In1 has 2 In at 2.80 and 2.82 Å and 4 Se (2 at 2.83 and 2 at 3.42 Å) [InSe₄, flat, with angles of 75, 94, 95 and 169°]. In2 has 5 Se (1 at 3.00, 2 at 3.16 and 2 at 3.38 Å) and 1 In at 3.48 Å [2 more Se at 3.77 Å]. In3 and In4 have 3 Se at 2.67 to 2.74 Å and 1 In at 2.80 to 2.82 Å [InSe₃, with angles of 99, 100, 102 and 107°]. Se1 has 5 In (2 at 2.67, 1 at 3.00 and 2 at 3.42 Å, the nearest two 102° apart). Se2 has 5 In (2 at 2.73, 1 at 2.74 and 2 at 3.38 Å). Se3 has 5 In (1 at 2.67, 2 at 2.83 and 2 at 3.16 Å).", "Formation energy: −0.430 eV per atom, from tetragonal In (space group I4/mmm) and trigonal Se (space group P3_121).", "Magnetism: no moments survive from a start with parallel spins.", "Band gap (rev-vdW-DF2): 0.07 eV, direct, at a point near k = (0.01, 0.07, 0). Here k is in the reciprocal axes of the conventional cell."]}, "run_times": {"this_calculation": ["VASP, rev-vdW-DF2 single point (28 atoms, 8 k-points, spin-polarised, light settings): 4.0 min on 32 vCPUs (AMD EPYC).", "The learned potential PET-OMat, finite-difference Hessian to precondition DFT's relaxation, 2 runs (28 atoms): 10 to 11 s each on 4 vCPUs (AMD EPYC).", "VASP, rev-vdW-DF2 relaxation, 2 runs (28 atoms): 19 min (12 k-points, 5 steps) and 20 min (24 k-points, 4 steps) on 32 vCPUs (AMD EPYC).", "VASP, rev-vdW-DF2 single point with band energies (28 atoms, 24 k-points, bands at 168 k-points): 94 min on 32 vCPUs (AMD EPYC).", "Together these used 73 vCPU-hours."]}}